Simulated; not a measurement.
{"material": "AlN with Sc on 16.7% of the cation sites, with the dopants in quasi-random arrangement 2, stress-free", "series": ["AlN with 8 Sc on cation sites, in a cell of 48 formula units, stress-free: the dopants' arrangement changes", "AlN with 8 X on cation sites, in a cell of 48 formula units, with the dopants in quasi-random arrangement 2, stress-free: the element X changes", "AlN with n Sc on cation sites, in a cell of 48 formula units, with the dopants in quasi-random arrangement 2, stress-free: the number n changes"], "method": "Plane-wave PAW DFT in our DFT code, with static nuclei, in a neutral periodic cell of 48 formula units, Al40Sc8N48. Structures were searched with the learned potential PET-MAD, which also proposed the steps, and relaxed on r²SCAN+rVV10's forces at the k-point (¼, ¼, ¼). Values in r²SCAN, PBEsol and LDA are each relaxed again in that functional, on its own lattice, and HSE06's are single points on the r²SCAN+rVV10 structures. Energies, gaps and charges are taken on four k-points that include Γ, after a search for lower electronic states, which also tries spin in the main method, and in the others if the gap is narrow. A gap is between the last filled and the first empty level there, a defect's included. The smooth cutoff is centred at 570 eV, or 510 eV in HSE06. The cell's size and c/a are free, and it keeps its hexagonal or cubic shape. The cations are in one fixed quasi-random arrangement. Coordinations are Hoppe's effective ones, with their weighted bond lengths. The layered structure is the wurtzite's own cell, relaxed with each column's mean buckling held at zero, so it needn't be a minimum. Rock salt and zinc blende have a quasi-random arrangement of their own. Two cells' levels are lined up by the mean electrostatic potential at their N atoms. There is no vibrational, surface or interface energy.", "known_errors": ["The checks against measurements give mean differences, for r²SCAN+rVV10 unless another method is named. Our marks were set beforehand. A value's is in brackets, and changes between compositions or stresses have to be within 50% of their size, with 80% going the right way.", "The lattice constant a, against AlScN and GaScN films: 0.8% off on 13 values (mark 1%); the changes are 31% off; 9 of 9 go the right way. This met our marks.", "The ratio c/a, against AlScN, AlBN, GaScN and ZnMgO films: 0.9% off on 20 values (mark 1.5%); the changes are 33% off; 12 of 12 go the right way. This met our marks.", "The HSE06 gap, against AlScN, AlBN, AlYN and ZnMgO films: 12% off on 13 values (mark 10%); the changes are 39% off; 7 of 8 go the right way. This missed our marks.", "The dopant's share past which rock salt is lower than wurtzite, against where it first appears in films: 33% off on 4 values (mark 25%). This missed our marks. It's 49% against 35 to 40% in AlScN, 37% against 58% in ZnMgO, and 19% against 30% in AlCrN.", "Other dopants weren't checked, nor the effects of vacancies or strain.", "VASP's r²SCAN+rVV10 differs by 1% on 7 energies (of 339 meV per formula unit on average).", "In undoped crystals, on 33 energies (of 350 meV per formula unit on average), the differences from the RPA are 3% for r²SCAN+rVV10, 5% for r²SCAN, 9% for PBEsol, 6% for LDA and 4% for HSE06.", "A doped cell's stress-free phases are searched twice, the second time harder. So a lower form may remain.", "Another quasi-random arrangement of the dopants changed 36 energies between phases by 5% on average, and 27 meV per formula unit at most."], "energy_over_the_wurtzite_phase_meV_per_formula_unit": {"layered hexagonal (held flat)": {"r²SCAN+rVV10": 140.6, "r²SCAN": 151.2, "PBEsol": 103.9, "LDA": 96.6, "HSE06": 138.5, "methods_agree_on_the_sign": "yes"}, "rock salt": {"r²SCAN+rVV10": 215.3, "r²SCAN": 259.0, "PBEsol": 126.7, "LDA": 108.3, "HSE06": 212.8, "methods_agree_on_the_sign": "yes"}, "zinc blende": {"r²SCAN+rVV10": 75.8, "r²SCAN": 75.6, "PBEsol": 70.7, "LDA": 72.5, "HSE06": 80.0, "methods_agree_on_the_sign": "yes"}}, "lowest_of_these": {"r²SCAN+rVV10": "wurtzite", "r²SCAN": "wurtzite", "PBEsol": "wurtzite", "LDA": "wurtzite", "HSE06": "wurtzite"}, "changes": {"from": "AlN with Sc on 16.7% of the cation sites, stress-free", "the wurtzite phase's own energy, in meV per formula unit": {"r²SCAN+rVV10": 2.1, "r²SCAN": 2.0, "PBEsol": 1.6, "LDA": 1.7, "HSE06": 2.0, "methods_agree_on_the_sign": "too close to tell"}, "the layered hexagonal (held flat) phase's energy over the wurtzite phase's, in meV per formula unit": {"r²SCAN+rVV10": -2.1, "r²SCAN": -2.1, "PBEsol": -1.4, "LDA": -1.4, "HSE06": -2.1, "methods_agree_on_the_sign": "too close to tell"}, "the rock salt phase's energy over the wurtzite phase's, in meV per formula unit": {"r²SCAN+rVV10": 8.9, "r²SCAN": 8.9, "PBEsol": 8.3, "LDA": 8.7, "HSE06": 8.5, "methods_agree_on_the_sign": "yes"}, "the zinc blende phase's energy over the wurtzite phase's, in meV per formula unit": {"r²SCAN+rVV10": -0.3, "r²SCAN": -0.2, "PBEsol": 0.0, "LDA": -0.1, "HSE06": -0.3, "methods_agree_on_the_sign": "too close to tell"}, "the wurtzite phase's gap, in eV": {"r²SCAN+rVV10": 0.0, "r²SCAN": 0.0, "PBEsol": 0.03, "LDA": 0.05, "HSE06": -0.01, "methods_agree_on_the_sign": "too close to tell"}, "the wurtzite phase's last filled and first empty levels, in eV": {"HSE06": [-0.01, -0.03]}}, "phases": {"wurtzite": {"search": "PET-MAD relaxed 51 starts, of which 51 kept this phase, and r²SCAN+rVV10 refined 2.", "r²SCAN+rVV10": {"a_A": 3.18, "c_A": 5.002, "c_over_a": 1.573, "mean_u": 0.3868, "least_and_most_buckling_of_a_column_A": [0.35, 0.62], "volume_per_cation_site_A3": 21.9, "by_element": {"Al": {"coordination": 4.0, "bond_A": 1.899, "bader_charge_e": 2.5}, "Sc": {"coordination": 4.0, "bond_A": 2.061, "bader_charge_e": 1.89}, "N": {"coordination": 3.9, "bond_A": 1.916, "bader_charge_e": -2.4}}}, "r²SCAN": {"a_A": 3.183, "c_A": 5.011}, "PBEsol": {"a_A": 3.187, "c_A": 5.002}, "LDA": {"a_A": 3.162, "c_A": 4.958}, "gap_eV": {"r²SCAN+rVV10": 4.26, "r²SCAN": 4.28, "PBEsol": 3.77, "LDA": 3.78, "HSE06": 5.15}}, "layered hexagonal (held flat)": {"r²SCAN+rVV10": {"a_A": 3.361, "c_A": 4.209, "c_over_a": 1.253, "mean_u": 0.5, "least_and_most_buckling_of_a_column_A": [0.0, 0.0], "volume_per_cation_site_A3": 20.58, "by_element": {"Al": {"coordination": 4.6, "bond_A": 1.961, "bader_charge_e": 2.52}, "Sc": {"coordination": 4.9, "bond_A": 2.092, "bader_charge_e": 1.88}, "N": {"coordination": 4.6, "bond_A": 1.978, "bader_charge_e": -2.41}}}, "r²SCAN": {"a_A": 3.364, "c_A": 4.216}, "PBEsol": {"a_A": 3.369, "c_A": 4.206}, "LDA": {"a_A": 3.344, "c_A": 4.166}, "gap_eV": {"r²SCAN+rVV10": 2.76, "r²SCAN": 2.78, "PBEsol": 2.34, "LDA": 2.3, "HSE06": 3.66}, "last_filled_and_first_empty_levels'_shifts_from_the_wurtzite_phase_eV": {"HSE06": [1.32, -0.17]}}, "rock salt": {"search": "PET-MAD relaxed 51 starts, of which 51 kept this phase, and r²SCAN+rVV10 refined 2.", "r²SCAN+rVV10": {"a_A": 4.128, "volume_per_cation_site_A3": 17.59, "by_element": {"Al": {"coordination": 5.9, "bond_A": 2.045, "bader_charge_e": 2.54}, "Sc": {"coordination": 5.9, "bond_A": 2.133, "bader_charge_e": 1.89}, "N": {"coordination": 5.9, "bond_A": 2.057, "bader_charge_e": -2.43}}}, "r²SCAN": {"a_A": 4.133}, "PBEsol": {"a_A": 4.133}, "LDA": {"a_A": 4.098}, "gap_eV": {"r²SCAN+rVV10": 2.52, "r²SCAN": 2.53, "PBEsol": 2.03, "LDA": 1.97, "HSE06": 3.37}, "last_filled_and_first_empty_levels'_shifts_from_the_wurtzite_phase_eV": {"HSE06": [1.1, -0.68]}}, "zinc blende": {"search": "PET-MAD relaxed 51 starts, of which 51 kept this phase, and r²SCAN+rVV10 refined 2.", "r²SCAN+rVV10": {"a_A": 4.449, "volume_per_cation_site_A3": 22.01, "by_element": {"Al": {"coordination": 4.0, "bond_A": 1.902, "bader_charge_e": 2.49}, "Sc": {"coordination": 4.0, "bond_A": 2.058, "bader_charge_e": 1.87}, "N": {"coordination": 3.9, "bond_A": 1.919, "bader_charge_e": -2.38}}}, "r²SCAN": {"a_A": 4.454}, "PBEsol": {"a_A": 4.455}, "LDA": {"a_A": 4.42}, "gap_eV": {"r²SCAN+rVV10": 3.54, "r²SCAN": 3.57, "PBEsol": 3.0, "LDA": 3.01, "HSE06": 4.3}, "last_filled_and_first_empty_levels'_shifts_from_the_wurtzite_phase_eV": {"HSE06": [-0.15, -1.0]}}}, "r²SCAN+rVV10_structure_of_the_wurtzite_phase": {"cell_A": [[9.539, 0.0, 0.0], [0.0, 11.015, 0.0], [0.0, 0.0, 10.003]], "fractional_positions": {"Al": "0.9983 0.0018 0.9973; 0.1574 0.2515 0.0014; 0.0038 0.1692 0.2506; 0.1632 0.4186 0.2541; 0.9964 0.0004 0.5041; 0.1636 0.2543 0.5006; 0.0027 0.1683 0.7510; 0.1600 0.4148 0.7475; 0.9954 0.4976 0.0009; 0.1573 0.7509 0.0011; 0.0008 0.6616 0.2503; 0.1631 0.9159 0.2534; 0.9976 0.5005 0.5009; 0.1605 0.7476 0.5002; 0.0016 0.6652 0.7512; 0.1613 0.9148 0.7498; 0.3311 0.1692 0.2543; 0.4970 0.2557 0.5052; 0.3254 0.1694 0.7492; 0.5006 0.4231 0.7472; 0.3290 0.6710 0.2560; 0.5022 0.9145 0.2554; 0.3296 0.5024 0.5063; 0.5040 0.7455 0.5020; 0.3277 0.6712 0.7457; 0.5020 0.9136 0.7484; 0.6728 0.0008 0.0006; 0.8385 0.2489 0.0029; 0.6661 0.1655 0.2560; 0.8365 0.4165 0.2503; 0.6711 0.9937 0.5021; 0.8388 0.2522 0.4978; 0.8379 0.4182 0.7512; 0.6782 0.5011 0.9984; 0.8394 0.7445 0.9990; 0.6711 0.6642 0.2541; 0.6712 0.4998 0.5041; 0.8360 0.7486 0.5027; 0.6728 0.6641 0.7477; 0.8355 0.9113 0.7530", "Sc": "0.3276 0.9994 0.9981; 0.5043 0.2495 0.9915; 0.4991 0.4208 0.2511; 0.3322 0.9997 0.4916; 0.3232 0.5038 0.9893; 0.5063 0.7485 0.9942; 0.6725 0.1646 0.7368; 0.8373 0.9157 0.2433", "N": "0.0145 0.0094 0.1857; 0.1674 0.2541 0.1932; 0.0017 0.1657 0.4409; 0.1640 0.4196 0.4455; 0.9975 0.0018 0.6947; 0.1640 0.2505 0.6890; 0.9988 0.1655 0.9417; 0.1471 0.4094 0.9352; 0.0004 0.4972 0.1921; 0.1633 0.7518 0.1933; 0.9981 0.6636 0.4408; 0.1498 0.9095 0.4414; 0.9995 0.5026 0.6904; 0.1624 0.7511 0.6887; 0.0010 0.6617 0.9420; 0.1491 0.9100 0.9374; 0.3326 0.9984 0.2151; 0.5000 0.2409 0.1994; 0.3317 0.1825 0.4427; 0.5003 0.4221 0.4589; 0.3318 0.9990 0.7044; 0.4871 0.2570 0.6970; 0.3168 0.1751 0.9368; 0.5128 0.4288 0.9382; 0.3184 0.5094 0.1975; 0.5013 0.7474 0.2040; 0.3314 0.6685 0.4479; 0.5141 0.9078 0.4435; 0.3281 0.5026 0.6996; 0.5011 0.7457 0.6956; 0.3185 0.6806 0.9326; 0.5132 0.9251 0.9359; 0.6561 0.0046 0.1909; 0.8338 0.2490 0.1962; 0.6666 0.1661 0.4535; 0.8337 0.4166 0.4405; 0.6696 0.9834 0.6890; 0.8503 0.2586 0.6855; 0.6856 0.1604 0.9424; 0.8354 0.4124 0.9421; 0.6800 0.5040 0.1883; 0.8359 0.7366 0.1884; 0.6708 0.6639 0.4456; 0.8357 0.9148 0.4501; 0.6714 0.4990 0.6924; 0.8379 0.7476 0.6929; 0.6852 0.6600 0.9348; 0.8352 0.9124 0.9487"}}, "run_times": ["one phase's search with PET-MAD, and its r²SCAN+rVV10 relaxations in our DFT code (96 atoms): 163 s on 4 vCPUs (AMD EPYC).", "one phase's search with PET-MAD, and its r²SCAN+rVV10 relaxations in our DFT code, 3 runs (96 atoms): 132 to 234 s each on 8 vCPUs (AMD EPYC).", "one phase's search with PET-MAD, and its r²SCAN+rVV10 relaxations in our DFT code, 2 runs (96 atoms): 64 to 118 s each on 16 vCPUs (AMD EPYC).", "one route's r²SCAN+rVV10 relaxations and elastic bands in our DFT code, with starts and steps from PET-MAD (96 atoms): 298 s on 16 vCPUs (AMD EPYC).", "r²SCAN+rVV10 single points in our DFT code, with a search for lower electronic states and Bader charges (96 atoms): 891 s on 16 vCPUs (Intel Xeon).", "the phases, bands and saddle relaxed again in r²SCAN, in our DFT code, with steps from PET-MAD (96 atoms): 1,393 s on 8 vCPUs (Intel Xeon).", "r²SCAN single points in our DFT code, with a search for lower electronic states (96 atoms): 162 s on 16 vCPUs (Intel Xeon).", "the phases, bands and saddle relaxed again in PBEsol, in our DFT code, with steps from PET-MAD (96 atoms): 444 s on 8 vCPUs (Intel Xeon).", "PBEsol single points in our DFT code, with a search for lower electronic states (96 atoms): 35 s on 16 vCPUs (AMD EPYC).", "the phases, bands and saddle relaxed again in LDA, in our DFT code, with steps from PET-MAD (96 atoms): 1,220 s on 8 vCPUs (Intel Xeon).", "LDA single points in our DFT code, with a search for lower electronic states (96 atoms): 51 s on 16 vCPUs (Intel Xeon).", "HSE06 single points in our DFT code, with a search for lower electronic states (96 atoms): 515 s on 16 vCPUs (AMD EPYC)."]}